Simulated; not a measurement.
{"formula": "Ba4Ga4SnSe12", "space_group": "P-42_1c", "property": "formation and cohesive energy", "units": {"formation energy": "eV per atom", "cohesive energy": "eV per atom"}, "notes": ["The measured volume is a single paper's, mostly at room temperature, and other papers' can differ from it by 1 or 2%.", "These energies are for 0 K, without zero-point motion, and without spin–orbit coupling unless their method names it.", "The starting structure is a measured one from the Crystallography Open Database, with 42 atoms in the primitive cell.", "A method without structure_from relaxed the crystal itself. Its time sums all of its runs on this crystal, with any search of magnetic orders. A method with structure_from starts from that ground state, whose runs its time leaves out, and so does one with relaxed_again_from, which then relaxes the crystal by its own method. Runs on elements and free atoms, which many crystals share, are mostly left out too. Machines differ, so like runs' times can differ severalfold. K-points are counted before symmetry."], "calculated": {"the local density approximation": [{"method": "LDA", "program": "our DFT code", "notes": ["Its PAW files were made for PBE, and in tests two programs' LDA formation energies typically differed by 0.01 eV per atom, and by 0.02 in oxides."], "values": {"formation energy": -1.182}, "volume_above_measured_percent": -5.0, "vCPU_hours": 0.89, "longest_run": "Our DFT code, LDA single point with band energies (42 atoms, 8 k-points, bands at 46 k-points): 97 s on 16 vCPUs (Intel Xeon)"}], "GGAs": [{"method": "AM05", "program": "VASP 6.6.1", "values": {"formation energy": -1.177}, "volume_above_measured_percent": 1.2}, {"method": "BLYP", "program": "our DFT code", "values": {"formation energy": -1.214}, "volume_above_measured_percent": 13.3, "vCPU_hours": 0.69, "longest_run": "Our DFT code, BLYP single point (42 atoms, 8 k-points, spin-polarised): 1.7 min on 4 vCPUs (AMD EPYC)"}, {"method": "PBE", "program": "VASP 6.6.1", "values": {"formation energy": -1.189}, "volume_above_measured_percent": 5.5}, {"method": "PBE", "program": "our DFT code", "values": {"formation energy": -1.191}, "volume_above_measured_percent": 5.4, "vCPU_hours": 0.58, "longest_run": "Our DFT code, PBE single point (42 atoms, 32 k-points): 70 s on 4 vCPUs (AMD EPYC)"}, {"method": "PBEsol", "program": "our DFT code", "values": {"formation energy": -1.178}, "volume_above_measured_percent": -1.3, "vCPU_hours": 0.66, "longest_run": "Our DFT code, PBEsol single point (42 atoms, 8 k-points, spin-polarised): 95 s on 4 vCPUs (AMD EPYC)"}, {"method": "PBEsol", "program": "VASP 6.6.1", "values": {"formation energy": -1.174}, "volume_above_measured_percent": -1.2}, {"method": "revPBE", "program": "our DFT code", "values": {"formation energy": -1.155}, "volume_above_measured_percent": 9.7, "vCPU_hours": 0.76, "longest_run": "Our DFT code, revPBE single point (42 atoms, 8 k-points, spin-polarised): 97 s on 4 vCPUs (AMD EPYC)"}, {"method": "RPBE", "program": "our DFT code", "values": {"formation energy": -1.147}, "volume_above_measured_percent": 11.3, "vCPU_hours": 1.1, "longest_run": "Our DFT code, RPBE single point with band energies (42 atoms, 8 k-points, bands at 40 k-points): 2.7 min on 16 vCPUs (Intel Xeon)"}], "GGAs with dispersion forces": [{"method": "BEEF-vdW", "program": "VASP 6.6.1", "values": {"formation energy": -1.22}, "volume_above_measured_percent": 7.6}, {"method": "optB86b-vdW", "program": "VASP 6.6.1", "values": {"formation energy": -1.208}, "volume_above_measured_percent": 0.9}, {"method": "optB88-vdW", "program": "VASP 6.6.1", "values": {"formation energy": -1.232}, "volume_above_measured_percent": 2.8}, {"method": "PBE+D3", "program": "our DFT code", "values": {"formation energy": -1.198}, "volume_above_measured_percent": -0.3, "vCPU_hours": 0.83, "longest_run": "Our DFT code, PBE+D3 single point (42 atoms, 8 k-points, spin-polarised): 98 s on 4 vCPUs (AMD EPYC)"}, {"method": "rev-vdW-DF2", "program": "VASP 6.6.1", "values": {"formation energy": -1.2}, "volume_above_measured_percent": 1.3}, {"method": "revPBE+D3", "program": "our DFT code", "values": {"formation energy": -1.193}, "volume_above_measured_percent": -1.6, "vCPU_hours": 1.1, "longest_run": "Our DFT code, revPBE+D3 relaxation (42 atoms, 8 k-points, 8 steps): 1.9 min on 16 vCPUs (AMD EPYC)"}, {"method": "rVV10", "program": "VASP 6.6.1", "values": {"formation energy": -1.176}, "volume_above_measured_percent": 4.6}, {"method": "vdW-DF-cx", "program": "VASP 6.6.1", "values": {"formation energy": -1.196}, "volume_above_measured_percent": -0.8}, {"method": "vdW-DF2", "program": "VASP 6.6.1", "values": {"formation energy": -1.215}, "volume_above_measured_percent": 12.9}, {"method": "vdW-DF3-opt2", "program": "VASP 6.6.1", "values": {"formation energy": -1.195}, "volume_above_measured_percent": 0.5}], "meta-GGAs": [{"method": "MS2", "program": "VASP 6.6.1", "values": {"formation energy": -1.267}, "volume_above_measured_percent": 2.3}, {"method": "r²SCAN", "program": "our DFT code", "values": {"formation energy": -1.393, "cohesive energy": 3.92}, "volume_above_measured_percent": 3.0, "vCPU_hours": 1.5, "longest_run": "Our DFT code, r²SCAN relaxation (42 atoms, 8 k-points, 5 steps): 2.3 min on 4 vCPUs (Intel Xeon Platinum 8259CL)"}, {"method": "r²SCAN", "program": "VASP 6.6.1", "values": {"formation energy": -1.39, "cohesive energy": 3.92}, "volume_above_measured_percent": 3.1}, {"method": "r²SCAN+D3", "program": "our DFT code", "values": {"formation energy": -1.402}, "volume_above_measured_percent": 0.6, "vCPU_hours": 1.8, "longest_run": "Our DFT code, r²SCAN+D3 single point with band energies (42 atoms, 8 k-points, bands at 15 k-points): 2.3 min on 16 vCPUs (AMD EPYC)"}, {"method": "r²SCAN+D4", "program": "our DFT code", "values": {"formation energy": -1.393}, "volume_above_measured_percent": 1.2, "vCPU_hours": 1.3, "longest_run": "Our DFT code, r²SCAN+D4 single point with band energies (42 atoms, 8 k-points, bands at 46 k-points): 87 s on 16 vCPUs (AMD EPYC)"}, {"method": "r²SCAN+rVV10", "program": "our DFT code", "values": {"formation energy": -1.395, "cohesive energy": 4.11}, "volume_above_measured_percent": 0.5, "vCPU_hours": 0.85, "H100_GPU_hours": 0.0016, "longest_run": "Our DFT code, r²SCAN+rVV10 single point with band energies (42 atoms, 8 k-points, bands at 14 k-points): 4.5 min on 4 vCPUs (Intel Xeon 6975P-C)"}, {"method": "SCAN", "program": "VASP 6.6.1", "values": {"formation energy": -1.333}, "volume_above_measured_percent": 2.3}, {"method": "r²SCAN+rVV10, corrected for spin–orbit coupling", "program": "our DFT code", "structure_from": "r²SCAN+rVV10", "spin_orbit_shift_from": {"formation energy": "r²SCAN+rVV10+SOC in our DFT code"}, "values": {"formation energy": -1.393}, "vCPU_hours": 0.61, "longest_run": "Our DFT code, r²SCAN+rVV10+SOC single point with band energies (42 atoms, 6 k-points, bands at 9 k-points): 2.3 min on 16 vCPUs (Intel Xeon)"}, {"method": "r²SCAN, corrected for spin–orbit coupling", "program": "our DFT code", "structure_from": "r²SCAN", "spin_orbit_shift_from": {"formation energy": "r²SCAN+SOC in our DFT code"}, "values": {"formation energy": -1.392}, "vCPU_hours": 0.83, "longest_run": "Our DFT code, r²SCAN+SOC single point with band energies (42 atoms, 6 k-points, bands at 11 k-points): 3.1 min on 16 vCPUs (Intel Xeon)"}], "hybrid functionals": [{"method": "B3LYP", "program": "our DFT code", "values": {"formation energy": -1.371}, "volume_above_measured_percent": 9.6, "vCPU_hours": 3.1, "longest_run": "Our DFT code, r²SCAN relaxation (42 atoms, 8 k-points, 5 steps): 2.3 min on 4 vCPUs (Intel Xeon Platinum 8259CL)"}, {"method": "HSE06", "program": "our DFT code", "values": {"formation energy": -1.347}, "volume_above_measured_percent": 3.4, "vCPU_hours": 4.8, "longest_run": "Our DFT code, r²SCAN single point with band energies (42 atoms, 8 k-points, bands at 46 k-points): 5.3 min on 16 vCPUs (AMD EPYC)"}, {"method": "HSE06", "program": "VASP 6.6.1", "values": {"formation energy": -1.345}, "volume_above_measured_percent": 3.4}, {"method": "HSE06+D3", "program": "our DFT code", "values": {"formation energy": -1.397}, "volume_above_measured_percent": -3.4, "vCPU_hours": 2.7, "longest_run": "Our DFT code, r²SCAN+rVV10 relaxation (42 atoms, 8 k-points, 8 steps): 3.2 min on 4 vCPUs (Intel Xeon Platinum 8488C)"}, {"method": "HSEsol", "program": "our DFT code", "values": {"formation energy": -1.358}, "volume_above_measured_percent": -0.9, "vCPU_hours": 13, "longest_run": "Our DFT code, HSEsol relaxation (42 atoms, 4 k-points, 4 steps): 17 min on 32 vCPUs (AMD EPYC)"}, {"method": "PBE0", "program": "our DFT code", "values": {"formation energy": -1.367}, "volume_above_measured_percent": 3.1, "vCPU_hours": 2.9, "longest_run": "Our DFT code, r²SCAN relaxation (42 atoms, 8 k-points, 5 steps): 2.3 min on 4 vCPUs (Intel Xeon Platinum 8259CL)"}, {"method": "r²SCAN0", "program": "our DFT code", "values": {"formation energy": -1.491}, "volume_above_measured_percent": 2.1, "vCPU_hours": 3.6, "longest_run": "Our DFT code, r²SCAN relaxation (42 atoms, 8 k-points, 5 steps): 2.3 min on 4 vCPUs (Intel Xeon Platinum 8259CL)"}, {"method": "r²SCANh", "program": "our DFT code", "values": {"formation energy": -1.435}, "volume_above_measured_percent": 2.7, "vCPU_hours": 3.5, "longest_run": "Our DFT code, r²SCANh single point with band energies (42 atoms, 4 k-points, bands at 3 k-points): 3.0 min on 32 vCPUs (Intel Xeon)"}, {"method": "HSE06, corrected for spin–orbit coupling", "program": "our DFT code", "structure_from": "HSE06", "spin_orbit_shift_from": {"formation energy": "r²SCAN+SOC in our DFT code"}, "values": {"formation energy": -1.346}, "vCPU_hours": 3.8, "longest_run": "Our DFT code, HSE06+SOC single point (42 atoms, 4 k-points): 5.7 min on 32 vCPUs (AMD EPYC)"}]}, "without_a_value": [{"methods": ["r²SCAN in ABINIT"], "why": "It gave no result. Our own script stopped ABINIT's run of band energies, because its log had been silent for 30 minutes. But ABINIT logs only the first k-point of such a run, so it was probably still working. That is listed as an error, though the stop was ours."}, {"methods": ["revTPSS in VASP"], "why": "Our set-up doesn't run it."}, {"methods": ["r²SCAN-L in VASP"], "why": "Our set-up doesn't run it."}, {"methods": ["OFR2 in VASP"], "why": "Our set-up doesn't run it."}]}